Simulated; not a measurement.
{"formula": "Ba4Nb3O10", "space_group": "I4/mmm", "property": "phonon spectrum", "method": {"name": "harmonic phonons by finite displacements in r²SCAN", "program": "The DFT code for the forces and phonopy 4.13 for the interpolation, with our own scripts for the force constants and sums", "known_error": "In our tests on crystals that r²SCAN makes metals without moments, the entropy at 298 K was typically 2% from the measured one and at worst 13% too low (13 crystals), the highest optical frequency at Γ, without any longitudinal shift, typically 4% and at worst 14% (14), and the zone's boundary wasn't tested."}, "notes": ["The force constants are from frozen waves at 10 distinct wavevectors, on a superlattice that is at least 11 Å across. The softest waves were calculated again with more k-points.", "The electrons are smeared by 0.15 eV, which weakens any anomaly that comes from the Fermi surface.", "The sums over the modes are given whether or not the crystal survives to each temperature, and leave out anharmonicity, thermal expansion and the electrons' part.", "The k-points can move a metal's low modes far: in our tests a denser mesh raised one by half in one metal, and made a large imaginary one real in another.", "An instability that the Fermi surface causes between the calculated wavevectors could be missed, as could a weak one to a uniform strain.", "The Debye temperature is that of a Debye spectrum with the same mean frequency, and can lie far from the usual one, which rests on the sound waves.", "The dispersion's lines are in the reciprocal axes of the conventional cell, and run from Γ up to the wave that doubles the primitive cell.", "Wavevectors q are in the reciprocal axes of the conventional cell."], "caution": "Some of these results are doubtful; see the notes after them.", "structure": {"cell": {"a": 4.107, "c": 29.717}, "sites": [["Ba", "4e", 0, 0, 0.2972], ["Ba", "4e", 0, 0, 0.432], ["Nb", "2a", 0, 0, 0], ["Nb", "4e", 0, 0, 0.1379], ["O", "4c", 0, 0.5, 0], ["O", "4e", 0, 0, 0.0696], ["O", "4e", 0, 0, 0.2067], ["O", "8g", 0, 0.5, 0.138]], "relaxed_in": "r²SCAN", "starting_structure": "a calculated one from the Alexandria database"}, "values": {"has_imaginary_modes": false, "highest_frequency_cm-1": 659, "optical_frequencies_at_gamma_cm-1": [57, 57, 70, 70, 91, 91, 108, 111, 135, 135, 135, 135, 136, 141, 141, 144, 177, 216, 224, 224, 232, 232, 314, 314, 328, 330, 339, 339, 359, 368, 368, 369, 369, 370, 370, 380, 393, 415, 466, 510, 510, 514, 514, 523, 523, 524, 537, 546], "frequencies_at_zone_boundary_cm-1": {"q = (0, 0, 1)": [28, 28, 39, 39, 59, 73, 80, 80, 88, 88, 128, 131, 134, 134, 137, 137, 140, 140, 147, 175, 215, 224, 224, 232, 232, 314, 314, 328, 330, 339, 339, 358, 367, 367, 369, 369, 371, 371, 377, 399, 427, 456, 510, 510, 513, 513, 523, 523, 526, 534, 542], "q = (1/2, 0, 1/2)": [84, 84, 90, 91, 92, 92, 96, 101, 106, 108, 113, 132, 143, 153, 164, 169, 176, 191, 200, 221, 224, 240, 251, 251, 255, 274, 315, 321, 329, 330, 337, 352, 365, 367, 375, 381, 390, 397, 404, 442, 451, 460, 471, 497, 501, 503, 506, 510, 540, 562, 593], "q = (1/2, 1/2, 0)": [95, 96, 96, 102, 106, 106, 107, 111, 113, 114, 116, 120, 160, 168, 180, 180, 186, 187, 191, 193, 216, 222, 233, 246, 246, 281, 302, 303, 315, 316, 348, 350, 354, 356, 409, 411, 411, 411, 417, 417, 427, 444, 448, 539, 541, 578, 593, 603, 614, 632, 659]}, "dispersion_cm-1": {"(ζ, 0, 0)": {"ζ = 0": [0, 0, 0, 57, 57, 70, 70, 91, 91, 108, 111, 135, 135, 135, 135, 136, 141, 141, 144, 177, 216, 224, 224, 232, 232, 314, 314, 328, 330, 339, 339, 359, 368, 368, 369, 369, 370, 370, 380, 393, 415, 466, 510, 510, 514, 514, 523, 523, 524, 537, 546], "ζ = 1/2": [84, 84, 90, 91, 91, 93, 95, 101, 105, 108, 113, 132, 143, 153, 164, 169, 176, 191, 200, 221, 224, 240, 251, 251, 255, 274, 315, 321, 329, 330, 337, 351, 365, 367, 375, 384, 385, 401, 402, 441, 453, 458, 471, 497, 501, 503, 506, 510, 540, 562, 593], "ζ = 1": [28, 28, 39, 39, 59, 73, 80, 80, 88, 88, 128, 131, 134, 134, 137, 137, 140, 140, 147, 175, 215, 224, 224, 232, 232, 314, 314, 328, 330, 339, 339, 358, 367, 367, 369, 369, 371, 371, 377, 399, 427, 456, 510, 510, 513, 513, 523, 523, 526, 534, 542]}, "(ζ, ζ, 0)": {"ζ = 0": [0, 0, 0, 57, 57, 70, 70, 91, 91, 108, 111, 135, 135, 135, 135, 136, 141, 141, 144, 177, 216, 224, 224, 232, 232, 314, 314, 328, 330, 339, 339, 359, 368, 368, 369, 369, 370, 370, 380, 393, 415, 466, 510, 510, 514, 514, 523, 523, 524, 537, 546], "ζ = 1/4": [78, 80, 85, 90, 93, 94, 96, 104, 106, 108, 108, 123, 157, 175, 176, 180, 193, 201, 205, 208, 215, 217, 227, 263, 263, 263, 283, 317, 317, 320, 335, 335, 353, 356, 387, 389, 389, 392, 398, 419, 432, 442, 479, 523, 539, 544, 545, 553, 557, 559, 584], "ζ = 1/2": [95, 96, 96, 102, 106, 106, 107, 111, 113, 114, 116, 120, 160, 168, 180, 180, 186, 187, 191, 193, 216, 222, 233, 246, 246, 281, 302, 303, 315, 316, 348, 350, 354, 356, 409, 411, 411, 411, 417, 417, 427, 444, 448, 539, 541, 578, 593, 603, 614, 632, 659]}, "(0, 0, ζ)": {"ζ = 0": [0, 0, 0, 57, 57, 70, 70, 91, 91, 108, 111, 135, 135, 135, 135, 136, 141, 141, 144, 177, 216, 224, 224, 232, 232, 314, 314, 328, 330, 339, 339, 359, 368, 368, 369, 369, 370, 370, 380, 393, 415, 466, 510, 510, 514, 514, 523, 523, 524, 537, 546], "ζ = 1/2": [16, 16, 34, 49, 49, 76, 76, 90, 90, 92, 121, 135, 135, 135, 136, 136, 140, 140, 146, 176, 216, 224, 224, 232, 232, 314, 314, 328, 330, 339, 339, 359, 368, 368, 369, 369, 371, 371, 379, 397, 421, 462, 510, 510, 514, 514, 523, 523, 525, 537, 544], "ζ = 1": [28, 28, 39, 39, 59, 73, 80, 80, 88, 88, 128, 131, 134, 134, 137, 137, 140, 140, 147, 175, 215, 224, 224, 232, 232, 314, 314, 328, 330, 339, 339, 358, 367, 367, 369, 369, 371, 371, 377, 399, 427, 456, 510, 510, 513, 513, 523, 523, 526, 534, 542]}}, "density_of_states": {"bin_width_cm-1": 40, "percent_of_modes": [0, 3, 19, 5, 9, 9, 6, 5, 9, 9, 5, 4, 4, 8, 3, 1, 0]}, "mean_frequency_cm-1": 290, "mean_frequency_by_element_cm-1": {"Ba": 105, "Nb": 241, "O": 379}, "debye_temperature_of_the_mean_frequency_K": 557, "widest_gap_cm-1": 0, "zero_point_energy_meV_per_atom": 54.0, "vibrational_free_energy_meV_per_atom": {"50 K": 54, "100 K": 52, "200 K": 40, "298 K": 20, "600 K": -80, "1000 K": -270}, "vibrational_entropy_J_per_K_mol_atoms": {"50 K": 1.8, "100 K": 6.5, "200 K": 15.8, "298 K": 23.4, "600 K": 39.1, "1000 K": 51.5}, "isochoric_heat_capacity_J_per_K_mol_atoms": {"50 K": 4.1, "100 K": 9.8, "200 K": 17.3, "298 K": 20.7, "600 K": 23.7, "1000 K": 24.5}, "isochoric_specific_heat_at_298_K_J_per_g_K": 0.356, "mean_on_site_force_constant_N_per_m": {"Ba": 99, "Nb": 369, "O": 152}, "rms_displacement_along_one_axis_at_298_K_Å": {"Ba": 0.078, "Nb": 0.054, "O": 0.08}, "rms_displacement_along_one_axis_at_0_K_Å": {"Ba": 0.036, "Nb": 0.03, "O": 0.057}, "rms_displacement_by_axis_at_298_K_Å": {"Ba": {"c": 0.074, "perpendicular to c": 0.08}, "Nb": {"c": 0.056, "perpendicular to c": 0.053}, "O": {"c": 0.078, "perpendicular to c": 0.081}}}, "ground_state": {"method": "r²SCAN", "program": "dft", "energy_above_hull_meV_per_atom": 0, "magnetic_order": "none"}, "notes_on_the_results": {"notes": ["The zone's boundary is listed only where a wave doubles the cell. The softest mode there has 53% of its kinetic energy on Ba, 31% on Nb and 17% on O, and moves the atoms mostly perpendicular to c.", "The spectrum has no gap wider than 6 cm⁻¹.", "It's calculated as a metal, without LO–TO splitting, so if the real crystal has a gap, the top of each band of modes may be too low."]}, "run_times": {"this_property": ["r²SCAN single point, 113 runs: from 26 s (17 atoms, 576 k-points) to 12 min (68 atoms, 144 k-points) on 16 vCPUs, summing to 6.8 h.", "r²SCAN single point (17 atoms, 1,024 k-points): 58 s on 4 vCPUs (AMD EPYC).", "phonopy, phonon spectrum and thermal properties from given force constants (17 atoms): 3 s on 4 vCPUs (AMD EPYC).", "phonopy, phonon density of states from given force constants (17 atoms): 3 s on 4 vCPUs (AMD EPYC).", "phonopy, phonon dispersion from given force constants (17 atoms): 2 s on 4 vCPUs (AMD EPYC).", "Together these used 109 vCPU-hours."]}}